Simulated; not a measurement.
{"formula": "InGaHfCl6", "space_group": "P312", "property": "electric field gradients and quadrupole couplings", "method": {"name": "r²SCAN+rVV10", "program": "dft", "known_error": "In our tests on 74 crystals, 83 quadrupole couplings of various elements lay typically 10% from the measured ones, and within 25% four times in five, though small ones can be far off."}, "notes": ["The gradients are for atoms at rest. Vzz is the tensor's principal value of largest size. A coupling is the size of eQVzz/h, for the isotope's tabulated quadrupole moment Q (Stone, IAEA, INDC(NDS)-0833, 2021).", "Spin–orbit coupling is left out, which can move the gradients at and beside In and Hf. In our tests it moved some heavy elements' by next to nothing, and Bi's in Bi₂Se₃ by over half.", "The remaining notes are on the crystal's structure and ground state.", "The gap of a halide in r²SCAN+rVV10 is typically 25 to 35% too narrow, by our tests."], "caution": "Some of these results are doubtful; see the notes after them.", "structure": {"cell": {"a": 7.192, "c": 6.121}, "sites": [["In", "1a", 0, 0, 0], ["Ga", "1d", "1/3", "2/3", 0.5], ["Hf", "1f", "2/3", "1/3", 0.5], ["Cl", "6l", 0.3927, 0.0488, 0.7309]], "relaxed_in": "r²SCAN+rVV10", "starting_structure": "a calculated one from the Alexandria database"}, "values": {"sites": {"In": {"Vzz_1e21_V_per_m2": 0.6, "asymmetry": 0.0, "isotope": "115In", "quadrupole_coupling_size_MHz": 11.3, "highest_NQR_line_MHz": 1.88}, "Ga": {"Vzz_1e21_V_per_m2": 1.04, "asymmetry": 0.0, "isotope": "69Ga", "quadrupole_coupling_size_MHz": 4.29, "highest_NQR_line_MHz": 2.14}, "Hf": {"Vzz_1e21_V_per_m2": 0.63, "asymmetry": 0.0, "isotope": "177Hf", "quadrupole_coupling_size_MHz": 51.7, "highest_NQR_line_MHz": 11.1}, "Cl": {"Vzz_1e21_V_per_m2": 5.87, "asymmetry": 0.82, "Vzz_axis": "towards a neighbouring Hf", "isotope": "35Cl", "quadrupole_coupling_size_MHz": 11.6, "highest_NQR_line_MHz": 6.42}}}, "ground_state": {"method": "r²SCAN+rVV10", "program": "dft", "energy_above_hull_meV_per_atom": 71, "magnetic_order": "none"}, "notes_on_the_results": {"notes": ["By Löwdin's projections, Cl's p orbital along the axis of Vzz holds 1.73 electrons, and the two across it 1.83 each on average. These counts move charge from anions to cations, so they compare only between sites with like neighbours, and to about 0.03 electron. In our tests an imbalance of under 0.2 electron followed the gradient poorly.", "Where the asymmetry is near 1, Vzz's sign and axis say little."]}, "run_times": {"this_property": ["r²SCAN+rVV10 single point with electric field gradients (9 atoms, 150 k-points): 22 s on 4 vCPUs (AMD EPYC).", "r²SCAN+rVV10 single point (9 atoms, 150 k-points): 37 s on 4 vCPUs (Intel Xeon).", "Together these used 3.9 vCPU-minutes."]}}